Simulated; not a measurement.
{"formula": "TaSbO5", "space_group": "C2/c", "property": "Bader charges", "method": {"name": "r²SCAN, with Bader's analysis of the density", "program": "our DFT code", "known_error": "In our tests on over 100 crystals, our DFT code's and VASP's mean charges of an element differed by 0.01 e in the median, and by about 0.3 e at most, in perchlorates, where our DFT code's match a calculation with all the electrons."}, "notes": ["Sites are numbered by element in the order of the structure's list, and are given only where an element's atoms differ by 0.05 e or more.", "A Bader charge is not an oxidation state: in a salt it's usually smaller, and in an alloy it also counts how the atoms share the space.", "Our own script averages the atoms' charges, and gives any maximum of the density on a bond between two like atoms of a non-metal or metalloid to those atoms.", "The values leave out spin–orbit coupling.", "The remaining notes are on the crystal's structure and ground state.", "In a wide-gap oxide of Ti, V, Nb, Ta, Mo or W, the gap in r²SCAN is typically 0 to 15% below the measured edge of absorption, by our tests."], "caution": "The crystal's structure or ground state is in some doubt; see the notes after the results.", "values": {"mean_charges_e": {"Ta": 3.07, "Sb": 3.2, "O": -1.25}, "charges_of_unlike_sites_e": {"O1": -1.29, "O2": -1.27, "O3": -1.22}, "mean_basin_volumes_Å3": {"Ta": 9.1, "Sb": 8.7, "O": 13.5}}, "structure": {"cell": {"a": 8.423, "b": 6.19, "c": 7.207, "beta": 115}, "sites": [["Ta", "4e", 0, 0.4673, 0.25], ["Sb", "4a", 0, 0, 0], ["O", "4e", 0, 0.1252, 0.25], ["O", "8f", 0.0129, 0.313, 0.9568], ["O", "8f", 0.2483, 0.4683, 0.3666]], "relaxed_in": "r²SCAN", "starting_structure": "a calculated one from the Alexandria database"}, "ground_state": {"method": "r²SCAN", "program": "our DFT code", "energy_above_hull_meV_per_atom": 13, "magnetic_order": "none"}, "notes_on_the_results": {"notes": ["The remaining notes are on the crystal's structure and ground state.", "The crystal lies 13 meV per atom above another structure of this formula, one from our own calculations in space group Cc."]}, "run_times": {"this_property": ["Our DFT code, r²SCAN single point with Bader charges (14 atoms, 245 k-points): 18 s on 4 vCPUs (AMD EPYC)."]}}